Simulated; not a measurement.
{"formula": "YbAuBi", "space_group": "P6_3mc", "property": "band gap", "method": {"name": "HSE06, without phonons or spin–orbit coupling, but for the values that name the coupling", "program": "dft", "known_error": "In our tests HSE06 closed several narrow gaps, of up to 0.3 eV, and an optical one of 0.75 eV. A zero can also be false where the real crystal has a lower symmetry."}, "notes": ["The remaining notes are on the crystal's structure and ground state.", "A real form can lie above another if it is made at high pressure or temperature. DFT can also misrank two forms, as r²SCAN puts rutile above anatase, and hcp Co above bcc.", "r²SCAN binds trivalent Yb too weakly, by about 0.6 eV for each Yb atom beyond its usual error, and divalent YbCl₂ by 0.4, in our tests against measurement."], "caution": "The crystal's structure or ground state is in some doubt; see the notes after the results.", "values": {"band_gap_eV": 0.0, "band_gap_with_spin_orbit_eV": 0.0}, "structure": {"cell": {"a": 4.769, "c": 7.71}, "sites": [["Yb", "2a", 0, 0, 0], ["Au", "2b", "1/3", "2/3", 0.1679], ["Bi", "2b", "1/3", "2/3", 0.7754]], "relaxed_in": "r²SCAN+rVV10", "starting_structure": "a calculated one from the Materials Project"}, "ground_state": {"method": "r²SCAN+rVV10", "program": "dft", "energy_above_hull_meV_per_atom": 56, "band_gap_eV": 0.0, "band_gap_with_spin_orbit_eV": 0.0, "magnetic_order": "none"}, "notes_on_the_results": {"notes": ["The valence and conduction bands overlap, by at least 0.48 eV.", "When HSE06 is made self-consistent with spin–orbit coupling, any gap is still under 0.05 eV.", "The remaining notes are on the crystal's structure and ground state.", "The crystal lies 56 meV per atom above another structure of this formula, one from our own calculations in space group F-43m.", "r²SCAN puts ytterbium's filled 4f states too high, which often closes a gap. In that functional the crystal's electrons nearly fill whole bands, so the real one may well be a semiconductor.", "Spin–orbit coupling takes the ground state's density of states at the Fermi level from 0.25 to 0.41 per eV per atom."]}, "run_times": {"this_property": ["HSE06 single point with band energies (6 atoms, 144 k-points, bands at 2 k-points): 36 s on 16 vCPUs (AMD EPYC 9R45).", "HSE06+SOC single point with band energies, 2 runs (6 atoms, 144 k-points): 3.0 min (bands at 1 k-point) and 6.4 min (bands at 4 k-points) on 32 vCPUs (AMD EPYC).", "Together these used 5.2 vCPU-hours."]}}